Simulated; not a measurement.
{"formula": "C9H11O3N", "space_group": "P1", "property": "refractive index and optical absorption", "method": {"name": "r²SCAN+rVV10 by independent particles, moved to HSE06's gap, without excitons, local fields, phonons or spin–orbit coupling", "program": "dft", "known_error": "In our tests on three crystals of molecules or rare-gas atoms the refractive index was 6 to 9% too high, partly because their relaxed cells are denser than the measured ones."}, "notes": ["Local fields, which are strong in a molecule or a molecular ion, would lower the index most along its bonds, and can halve the birefringence, though they hardly changed a carbonate's.", "The onsets rest on HSE06's gap, which is too narrow in such crystals, and leave out excitons, which lower a real edge and so take back much of that error, or reverse it. In our two tests, that gap lay 0.3 and 0.4 eV above the measured edge of absorption.", "Coordinates of k are in the reciprocal axes of the conventional cell.", "The remaining notes are on the crystal's structure and ground state.", "In a crystal of molecules, the gap in r²SCAN+rVV10 was typically 35 to 45% narrower than by G₀W₀ in our tests."], "structure": {"cell": {"a": 4.741, "b": 6.445, "c": 7.276, "alpha": 92.09, "beta": 105.5, "gamma": 95.79}, "sites": [["C", "1a", 0, 0, 0], ["C", "1a", -0.0072, 0.6215, 0.9376], ["C", "1a", 0.0556, 0.2976, 0.4709], ["C", "1a", 0.0962, 0.0715, 0.2089], ["C", "1a", 0.2876, 0.2108, 0.596], ["C", "1a", 0.321, 0.9828, 0.334], ["C", "1a", 0.4151, 0.0516, 0.5261], ["C", "1a", 0.7282, 0.5585, 0.4318], ["C", "1a", 0.9623, 0.2285, 0.2788], ["H", "1a", 0.1885, 0.0078, 0.9405], ["H", "1a", 0.3051, 0.4054, 0.8146], ["H", "1a", 0.427, 0.8626, 0.2793], ["H", "1a", 0.5965, 0.9879, 0.6231], ["H", "1a", 0.5404, 0.4526, 0.3467], ["H", "1a", 0.6392, 0.7571, 0.9602], ["H", "1a", 0.6534, 0.6611, 0.5265], ["H", "1a", 0.7825, 0.2945, 0.1825], ["H", "1a", 0.8292, 0.6515, 0.3381], ["H", "1a", 0.8454, 0.1014, 0.9215], ["H", "1a", 0.8462, 0.4743, 0.9055], ["O", "1a", 0.2584, 0.6266, 0.9447], ["O", "1a", 0.3925, 0.2807, 0.782], ["O", "1a", 0.9408, 0.4481, 0.5537], ["N", "1a", 0.8558, 0.7857, 0.9628]], "relaxed_in": "r²SCAN+rVV10", "starting_structure": "a measured one from the Crystallography Open Database"}, "values": {"refractive_index_at_long_wavelengths": 1.71, "electronic_permittivity": 2.92, "refractive_index_at_589_nm": 1.75, "refractive_index_at_589_nm_by_polarisation": {"at 50° from a": 1.53, "at 45° from c": 1.79, "at 42° from b": 1.9}, "birefringence_at_long_wavelengths": 0.333, "birefringence_at_589_nm": 0.375, "abbe_number": 25, "onset_of_direct_absorption_at_1_per_μm_eV": 4.66, "onset_above_band_gap_eV": 0.02, "onset_of_direct_absorption_at_10_per_μm_eV": 4.73, "direct_absorption_at_589_nm_per_μm": 0, "efficiency_of_an_ideal_solar_cell_0.5_μm_thick_by_direct_absorption_percent": 0.0}, "ground_state": {"method": "r²SCAN+rVV10", "program": "dft", "energy_above_hull_meV_per_atom": 194, "magnetic_order": "none"}, "notes_on_the_results": {"notes": ["Every transition is moved up by 0.86 eV, which makes the least direct gap 4.66 eV, as in HSE06. That is also its band gap, to within 0.02 eV.", "The transition across r²SCAN+rVV10's least direct gap, at the zone-boundary point k = (0, 0.5, 0), is allowed: its Kane energy 2|p|²/m is 1.12 eV, as a mean over polarisations.", "Some polarisation reaches 1 per μm at 4.66 eV, and at 5.19 eV all of them do, a spread of 0.53 eV. The first polarisation lies at 45° from b and the last at 48° from a, 86° apart.", "Up to 12 eV, the mean ε₂, smoothed by 0.1 eV, has 5 peaks, of which the lowest in energy and the most prominent are 2.8 at 5.5 eV, 2.8 at 6.2 eV, 1.4 at 7.2 eV and 1.2 at 8.4 eV."]}, "run_times": {"this_property": ["HSE06 single point with band energies (24 atoms, 32 k-points, bands at 5 k-points): 19 s on 16 vCPUs (Intel Xeon).", "r²SCAN+rVV10 single point with independent-particle optics (24 atoms, 84 k-points, 90 bands, k·p interpolation between the k-points): 30 s on 16 vCPUs (Intel Xeon).", "r²SCAN+rVV10 single point with independent-particle optics (24 atoms, 84 k-points, 1 k-point for the optics, 36 empty bands): 19 s on 16 vCPUs (Intel Xeon).", "Together these used 18 vCPU-minutes."]}}